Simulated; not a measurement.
{"material": "Zn on AlSb(001)", "family": "semiconductors under one contact", "design": {"semiconductor": "AlSb", "face": "(001)", "contact": "Zn"}, "name": "Zn on AlSb(001)", "semiconductor": "AlSb", "semiconductor_face": "(001)", "contact": "Zn", "contact_structure": "hcp", "contact_space_group": "P6_3/mmc", "spin": "none, so any magnetic order is left out", "terminating_element": null, "segregated_element": null, "method": "Periodic cells of alternating semiconductor and contact, each with two interfaces and its own orientation of the contact, which takes the strain. The learned potential PET-MAD chose each cell's endings and arrangement. Our DFT code then relaxed all but the semiconductor's middle in r²SCAN (PAW, 480 eV). A barrier joins r²SCAN's Fermi level to the bulk's HSE06 band edges through the electrostatic potential in that middle, with spin–orbit coupling in the valence edge. It and the interface energy are means of the cell's two interfaces. The interface energy is against the bulk semiconductor and the strained contact, whose strain energy is r²SCAN's, at the chemical potentials given, which are in the middle of any range that is left free, and against the pure element for any added atoms. What any stress in that crystal adds to their difference is taken out. The comparison with measurements doesn't test that strain energy. The interface energy with no reservoir has each cell at the potentials that favour it least, of those that the two crystals allow. A relaxation has settled once its forces are under 0.12 eV/Å and the next step promises under 0.03 eV, or once they are under 0.35 eV/Å and two steps have gained under 0.03 eV.", "check_against_measurements": {"summary": "The calculated electron barriers were compared with 84 published values, for cleanly laid metals and a few silicides on 16 semiconductors, and their difference between two semiconductors under one contact was 0.42 eV off (root mean square), or 0.38 eV without two partly finished cases. Diamond, SiC, GaN and ZnO were then set aside, as their barriers had been 0.6 to 1.2 eV off in separate checks of changing the contact, and on the other eleven it was 0.30 eV off, against 0.58 eV for predicting none, with barriers that were 0.16 eV too low on average, and nearly 0.4 eV on ZnS, ZnTe and CdTe. The difference between two contacts on one III–V crystal was worse than predicting none, and so was that between two nitrides or other such compounds on Si or Ge. On Ge, counting a later comparison, six of the seven contacts that were calculated under 0.35 eV measure 0.49 to 0.60. The ordered alloys, InAs, GaSb, AlSb, AlP, BP, BAs, BeTe, CdSe, the polar faces of CdS, compound contacts on any of these but Si and Ge, hole barriers, interface energies and the effect of changing the face are unchecked.", "properties": {"electron barrier": {"bar": "missed, with an error in a change of 0.42 eV, against a bar of 0.40 and 1.50 for predicting no change, once two partly finished cases are counted", "least_change_taken_as_resolved": "0.45 eV"}}, "failed": {"a barrier's change between two contacts on one III–V crystal": "an error in a change of 0.22 eV, against a bar of 0.40 and 0.17 for predicting no change", "a barrier's change between two nitrides or other such compounds on Si or Ge": "an error in a change of 0.36 eV, against a bar of 0.40 and 0.26 for predicting no change"}}, "notes": ["every interface is clean and at 0 K; the search lets the outer 3 to 4 Å of each crystal mix, which for a reactive metal can take up most or all of the contact, as that may be only 11 Å thick", "the search is short and can miss the lowest arrangement, and the barriers have no image lowering or band bending", "the k-mesh is shifted to leave out the zone's centre, so states at a band's very edge aren't sampled; a negative barrier means that the Fermi level lies in the band, and its size is rough", "VASP supplied the band edges' small steps from the k-mesh to the true extrema, and the spin–orbit shift"], "caution": "Some of these results are doubtful; see the notes after them.", "electron_barrier_eV": 1.1, "hole_barrier_eV": 0.47, "hse06_band_gap_eV": 1.57, "interface_energy_J_per_m2": 0.58, "interface_energy_with_no_reservoir_J_per_m2": 0.69, "values_are": "means over the cells", "cells_without_a_result": 0, "barrier_standard_error_eV": 0.1, "barrier_standard_error_is": "from the 0.14 eV by which such a contact's cells usually scatter", "chemical_potentials_against_the_elements_eV": {"Al": -0.27, "Sb": -0.27, "Zn": 0.0}, "cells": [{"contact_face": "(0001)", "contact_strains_percent": [-0.2, -4.0], "area_angstrom2": 114.6, "formula": "Al48Sb54Zn142", "electron_barrier_eV": 1.06, "hole_barrier_eV": 0.51, "interface_energy_J_per_m2": 0.5, "k_mesh": [4, 2, 1], "largest_force_eV_per_angstrom": 0.037, "relaxation_settled": true, "thickest_mixed_layer_angstrom": 0.0, "contact_atoms": 142, "contact_atoms_over_3.6_angstrom_from_the_semiconductors": 118, "structure_from_the_learned_potential": {"lattice_angstrom": [[8.74, 0.0, 0.0], [0.0, 13.11, 0.0], [0.104, 1.758, 45.879]], "species": ["Zn", "Zn", "Zn", "Zn", "Zn", "Zn", "Zn", "Zn", "Zn", "Zn", "Zn", "Zn", "Zn", "Zn", "Zn", "Zn", "Zn", "Zn", "Zn", "Zn", "Zn", "Zn", "Zn", "Zn", "Zn", "Zn", "Zn", "Zn", "Zn", "Zn", "Zn", "Zn", "Zn", "Zn", "Zn", "Zn", "Zn", "Zn", "Zn", "Zn", "Sb", "Sb", "Sb", "Sb", "Sb", "Sb", "Al", "Al", "Al", "Al", "Al", "Al", "Sb", "Sb", "Sb", "Sb", "Sb", "Sb", "Al", "Al", "Al", "Al", "Al", "Al", "Sb", "Sb", "Sb", "Sb", "Sb", "Sb", "Al", "Al", "Al", "Al", "Al", "Al", "Sb", "Sb", "Sb", "Sb", "Sb", "Sb", "Al", "Al", "Al", "Al", "Al", "Al", "Sb", "Sb", "Sb", "Sb", "Sb", "Sb", "Al", "Al", "Al", "Al", "Al", "Al", "Sb", "Sb", "Sb", "Sb", "Sb", "Sb", "Al", "Al", "Al", "Al", "Al", "Al", "Sb", "Sb", "Sb", "Sb", "Sb", "Sb", "Al", "Al", "Al", "Al", "Al", "Al", "Sb", "Sb", "Sb", "Sb", "Sb", "Sb", "Al", "Al", "Al", "Al", "Al", "Al", "Sb", "Sb", "Sb", "Sb", "Sb", "Sb", "Zn", "Zn", "Zn", "Zn", "Zn", "Zn", "Zn", "Zn", "Zn", "Zn", "Zn", "Zn", "Zn", "Zn", "Zn", "Zn", "Zn", "Zn", "Zn", "Zn", "Zn", "Zn", "Zn", "Zn", "Zn", "Zn", "Zn", "Zn", "Zn", "Zn", "Zn", "Zn", "Zn", "Zn", "Zn", "Zn", "Zn", "Zn", "Zn", "Zn", "Zn", "Zn", "Zn", "Zn", "Zn", "Zn", "Zn", "Zn", "Zn", "Zn", "Zn", "Zn", "Zn", "Zn", "Zn", "Zn", "Zn", "Zn", "Zn", "Zn", "Zn", "Zn", "Zn", "Zn", "Zn", "Zn", "Zn", "Zn", "Zn", "Zn", "Zn", "Zn", "Zn", "Zn", "Zn", "Zn", "Zn", "Zn", "Zn", "Zn", "Zn", "Zn", "Zn", "Zn", "Zn", "Zn", "Zn", "Zn", "Zn", "Zn", "Zn", "Zn", "Zn", "Zn", "Zn", "Zn", "Zn", "Zn", "Zn", "Zn", "Zn", "Zn"], "cartesian_positions_angstrom": [[6.569, 4.313, -18.927], [2.159, 4.314, -18.932], [2.171, 7.032, -18.897], [6.56, 7.029, -18.892], [2.165, 9.652, -18.698], [6.566, 9.651, -18.697], [6.524, 1.643, -18.684], [2.206, 1.642, -18.689], [6.508, 12.2, -18.607], [2.216, 12.199, -18.604], [8.736, 0.321, -19.178], [4.364, 0.36, -17.793], [4.366, 8.318, -18.178], [8.736, 8.342, -17.961], [8.733, 5.652, -18.188], [4.363, 5.684, -18.193], [4.363, 3.025, -18.075], [8.736, 2.877, -18.147], [4.365, 10.873, -17.872], [8.735, 11.078, -17.719], [6.55, 5.656, -16.453], [2.166, 3.032, -16.37], [6.563, 3.034, -16.369], [2.184, 5.656, -16.458], [6.562, 10.929, -16.138], [2.168, 10.929, -16.133], [2.191, 8.284, -16.218], [6.54, 8.283, -16.214], [6.562, 0.436, -16.065], [2.164, 0.435, -16.064], [-0.002, 4.355, -15.786], [4.366, 4.357, -15.737], [4.367, 6.925, -15.648], [-0.002, 6.904, -15.611], [4.364, 1.792, -15.479], [-0.007, 1.781, -15.57], [4.365, 9.482, -15.435], [8.736, 9.442, -15.407], [4.363, 12.339, -15.288], [-0.007, 12.382, -15.32], [4.367, 10.818, -13.15], [8.738, 10.844, -13.185], [8.744, 2.917, -13.074], [4.37, 2.907, -13.036], [4.361, 5.888, -13.098], [8.739, 5.885, -13.079], [6.562, 10.897, -11.686], [2.172, 10.902, -11.686], [2.171, 2.394, -11.554], [6.572, 2.397, -11.556], [6.544, 6.384, -11.566], [2.183, 6.382, -11.559], [2.184, 0.05, -10.2], [6.563, 0.048, -10.199], [6.558, 8.695, -10.14], [2.184, 8.698, -10.142], [6.552, 4.39, -9.819], [2.183, 4.385, -9.817], [4.368, 0.014, -8.604], [8.744, 0.01, -8.595], [8.739, 8.729, -8.559], [4.37, 8.729, -8.562], [8.738, 4.379, -8.332], [4.367, 4.376, -8.333], [4.369, 2.123, -6.934], [4.372, 6.61, -6.919], [4.372, 10.943, -7.016], [0.002, 2.126, -6.933], [-0.002, 6.611, -6.916], [0.001, 10.939, -7.013], [6.555, 10.925, -5.408], [6.555, 2.185, -5.408], [6.555, 6.555, -5.408], [2.185, 10.925, -5.408], [2.185, 2.185, -5.408], [2.185, 6.555, -5.408], [6.555, 0.0, -3.863], [6.555, 4.37, -3.863], [6.555, 8.74, -3.863], [2.185, 0.0, -3.863], [2.185, 4.37, -3.863], [2.185, 8.74, -3.863], [0.0, 8.74, -2.318], [0.0, 13.11, -2.318], [0.0, 4.37, -2.318], [4.37, 8.74, -2.318], [4.37, 13.11, -2.318], [4.37, 4.37, -2.318], [0.0, 10.925, -0.772], [0.0, 2.185, -0.772], [0.0, 6.555, -0.772], [4.37, 10.925, -0.772], [4.37, 2.185, -0.772], [4.37, 6.555, -0.772], [2.185, 6.555, 0.772], [2.185, 10.925, 0.772], [2.185, 2.185, 0.772], [6.555, 6.555, 0.772], [6.555, 10.925, 0.772], [6.555, 2.185, 0.772], [2.185, 8.74, 2.318], [2.185, 0.0, 2.318], [2.185, 4.37, 2.318], [6.555, 8.74, 2.318], [6.555, 0.0, 2.318], [6.555, 4.37, 2.318], [4.37, 4.37, 3.863], [4.37, 8.74, 3.863], [4.37, 13.11, 3.863], [0.0, 4.37, 3.863], [0.0, 8.74, 3.863], [0.0, 13.11, 3.863], [4.37, 6.555, 5.408], [4.37, 10.925, 5.408], [4.37, 2.185, 5.408], [0.0, 6.555, 5.408], [0.0, 10.925, 5.408], [0.0, 2.185, 5.408], [6.548, 2.18, 6.976], [6.556, 6.552, 6.979], [6.557, 10.932, 6.977], [2.183, 2.176, 6.912], [2.185, 6.528, 6.941], [2.184, 10.957, 6.938], [2.21, 8.746, 8.424], [2.174, 0.037, 8.485], [2.169, 4.322, 8.468], [6.599, 8.744, 8.533], [6.549, 13.114, 8.557], [6.537, 4.36, 8.545], [4.365, 8.741, 10.004], [0.09, 8.746, 10.043], [0.018, 4.327, 10.061], [0.027, 0.02, 10.085], [4.324, 0.032, 10.074], [4.31, 4.335, 10.065], [0.164, 6.535, 11.559], [4.038, 10.911, 11.553], [0.187, 10.929, 11.594], [3.974, 6.564, 11.531], [4.489, 2.186, 11.678], [0.174, 2.186, 11.701], [6.456, 6.608, 12.229], [6.499, 10.833, 12.348], [6.805, 2.184, 13.315], [2.563, 2.151, 13.501], [2.741, 10.072, 13.899], [2.765, 7.431, 13.949], [0.612, 6.122, 14.205], [0.579, 11.365, 14.281], [4.931, 6.044, 14.247], [4.934, 11.434, 14.321], [0.571, 0.886, 14.485], [4.892, 0.924, 14.533], [0.568, 3.448, 14.382], [4.884, 3.455, 14.53], [7.094, 4.689, 14.455], [2.705, 4.772, 14.693], [7.1, 12.801, 14.52], [2.713, 12.697, 14.653], [4.951, 8.75, 14.371], [0.672, 8.756, 14.556], [7.101, 7.422, 14.706], [7.092, 10.058, 14.844], [8.673, 2.184, 16.656], [4.326, 2.182, 16.765], [4.262, 10.09, 16.525], [2.137, 6.104, 17.244], [4.266, 7.356, 16.498], [8.742, 12.698, 16.761], [8.716, 4.782, 16.567], [4.375, 12.7, 16.803], [4.363, 4.802, 16.87], [8.763, 10.062, 16.823], [2.177, 11.362, 17.421], [8.727, 7.441, 16.724], [6.518, 6.121, 17.252], [6.554, 11.348, 17.393], [6.542, 3.504, 17.4], [6.561, 0.894, 17.5], [6.455, 8.721, 17.178], [2.176, 0.907, 17.487], [2.174, 3.489, 17.377], [2.188, 8.719, 17.27], [2.32, 2.207, 20.041], [6.662, 2.209, 20.036], [4.492, 3.572, 19.33], [2.291, 4.839, 19.765], [0.11, 3.479, 19.112], [6.711, 4.85, 19.773], [4.498, 6.156, 20.258], [2.304, 7.411, 19.646], [0.118, 6.172, 19.012], [6.695, 7.431, 19.602], [4.47, 8.605, 18.955], [2.332, 9.978, 19.782], [0.118, 8.69, 20.302], [6.646, 9.987, 19.752], [4.481, 11.341, 19.132], [2.299, 12.631, 19.977], [0.113, 11.246, 19.234], [6.692, 12.631, 19.99], [4.48, 0.906, 19.284], [0.11, 0.853, 19.259], [2.233, 3.531, 22.357], [6.709, 3.522, 22.359], [4.473, 4.735, 22.938], [2.376, 6.12, 22.06], [8.847, 4.934, 21.505], [6.576, 6.112, 22.084], [4.47, 7.549, 22.768], [2.203, 8.732, 22.099], [8.838, 7.293, 22.799], [6.733, 8.722, 22.057], [4.472, 9.926, 21.517], [2.334, 11.317, 22.341], [8.833, 10.127, 22.933], [6.597, 11.314, 22.348], [4.471, 12.69, 21.678], [2.273, 0.856, 22.505], [8.839, 12.518, 21.686], [6.659, 0.855, 22.505], [4.474, 2.27, 21.85], [8.842, 2.164, 21.664], [2.21, 2.139, 24.893], [6.733, 2.143, 24.894], [4.465, 3.33, 25.47], [2.33, 4.743, 24.653], [0.102, 3.539, 24.072], [6.597, 4.74, 24.661], [4.466, 6.146, 25.288], [2.277, 7.428, 24.473], [0.09, 5.974, 25.245], [6.66, 7.431, 24.469], [4.471, 8.872, 25.205], [2.238, 10.113, 24.661], [0.1, 8.74, 25.292], [6.707, 10.111, 24.668], [4.475, 11.338, 24.099], [2.353, 12.671, 24.896], [0.099, 11.554, 25.546], [6.591, 12.673, 24.897], [4.475, 0.91, 24.382], [0.106, 0.72, 24.136]]}, "structure_relaxed_in_r2scan": {"lattice_angstrom": [[8.74, 0.0, 0.0], [0.0, 13.11, 0.0], [0.105, 1.763, 45.9]], "species": ["Zn", "Zn", "Zn", "Zn", "Zn", "Zn", "Zn", "Zn", "Zn", "Zn", "Zn", "Zn", "Zn", "Zn", "Zn", "Zn", "Zn", "Zn", "Zn", "Zn", "Zn", "Zn", "Zn", "Zn", "Zn", "Zn", "Zn", "Zn", "Zn", "Zn", "Zn", "Zn", "Zn", "Zn", "Zn", "Zn", "Zn", "Zn", "Zn", "Zn", "Sb", "Sb", "Sb", "Sb", "Sb", "Sb", "Al", "Al", "Al", "Al", "Al", "Al", "Sb", "Sb", "Sb", "Sb", "Sb", "Sb", "Al", "Al", "Al", "Al", "Al", "Al", "Sb", "Sb", "Sb", "Sb", "Sb", "Sb", "Al", "Al", "Al", "Al", "Al", "Al", "Sb", "Sb", "Sb", "Sb", "Sb", "Sb", "Al", "Al", "Al", "Al", "Al", "Al", "Sb", "Sb", "Sb", "Sb", "Sb", "Sb", "Al", "Al", "Al", "Al", "Al", "Al", "Sb", "Sb", "Sb", "Sb", "Sb", "Sb", "Al", "Al", "Al", "Al", "Al", "Al", "Sb", "Sb", "Sb", "Sb", "Sb", "Sb", "Al", "Al", "Al", "Al", "Al", "Al", "Sb", "Sb", "Sb", "Sb", "Sb", "Sb", "Al", "Al", "Al", "Al", "Al", "Al", "Sb", "Sb", "Sb", "Sb", "Sb", "Sb", "Zn", "Zn", "Zn", "Zn", "Zn", "Zn", "Zn", "Zn", "Zn", "Zn", "Zn", "Zn", "Zn", "Zn", "Zn", "Zn", "Zn", "Zn", "Zn", "Zn", "Zn", "Zn", "Zn", "Zn", "Zn", "Zn", "Zn", "Zn", "Zn", "Zn", "Zn", "Zn", "Zn", "Zn", "Zn", "Zn", "Zn", "Zn", "Zn", "Zn", "Zn", "Zn", "Zn", "Zn", "Zn", "Zn", "Zn", "Zn", "Zn", "Zn", "Zn", "Zn", "Zn", "Zn", "Zn", "Zn", "Zn", "Zn", "Zn", "Zn", "Zn", "Zn", "Zn", "Zn", "Zn", "Zn", "Zn", "Zn", "Zn", "Zn", "Zn", "Zn", "Zn", "Zn", "Zn", "Zn", "Zn", "Zn", "Zn", "Zn", "Zn", "Zn", "Zn", "Zn", "Zn", "Zn", "Zn", "Zn", "Zn", "Zn", "Zn", "Zn", "Zn", "Zn", "Zn", "Zn", "Zn", "Zn", "Zn", "Zn", "Zn", "Zn"], "cartesian_positions_angstrom": [[6.573, 4.313, -18.918], [2.156, 4.316, -18.924], [2.172, 7.029, -18.905], [6.557, 7.032, -18.894], [2.166, 9.656, -18.706], [6.571, 9.66, -18.691], [6.528, 1.656, -18.723], [2.2, 1.657, -18.727], [6.522, 12.198, -18.619], [2.203, 12.197, -18.616], [8.734, 0.335, -19.227], [4.365, 0.366, -17.889], [4.366, 8.344, -18.259], [8.736, 8.357, -17.986], [8.733, 5.667, -18.206], [4.368, 5.695, -18.211], [4.364, 3.006, -18.092], [8.734, 2.859, -18.185], [4.363, 10.888, -17.823], [8.736, 11.102, -17.754], [6.549, 5.668, -16.474], [2.165, 3.02, -16.398], [6.558, 3.02, -16.39], [2.179, 5.671, -16.479], [6.566, 10.933, -16.196], [2.163, 10.933, -16.198], [2.186, 8.266, -16.172], [6.539, 8.268, -16.167], [6.551, 0.446, -16.038], [2.173, 0.448, -16.032], [-0.007, 4.341, -15.869], [4.362, 4.361, -15.813], [4.363, 6.929, -15.621], [-0.007, 6.901, -15.58], [4.358, 1.808, -15.468], [-0.009, 1.794, -15.545], [4.361, 9.509, -15.44], [8.731, 9.481, -15.429], [4.362, 12.32, -15.304], [-0.007, 12.363, -15.336], [4.37, 10.836, -13.141], [8.742, 10.861, -13.176], [8.738, 2.918, -13.045], [4.368, 2.908, -12.999], [4.366, 5.878, -13.069], [8.737, 5.883, -13.056], [6.56, 10.904, -11.687], [2.18, 10.907, -11.684], [2.164, 2.376, -11.528], [6.572, 2.375, -11.529], [6.55, 6.396, -11.55], [2.184, 6.396, -11.548], [2.18, 0.037, -10.167], [6.56, 0.035, -10.169], [6.554, 8.7, -10.137], [2.184, 8.7, -10.136], [6.554, 4.39, -9.82], [2.183, 4.39, -9.819], [4.37, 0.015, -8.588], [8.74, 0.015, -8.579], [8.739, 8.723, -8.562], [4.369, 8.726, -8.562], [8.739, 4.379, -8.339], [4.369, 4.376, -8.34], [4.37, 2.132, -6.933], [4.37, 6.608, -6.919], [4.37, 10.931, -7.009], [-0.0, 2.134, -6.931], [-0.0, 6.609, -6.917], [-0.0, 10.928, -7.007], [6.555, 10.925, -5.408], [6.555, 2.185, -5.408], [6.555, 6.555, -5.408], [2.185, 10.925, -5.408], [2.185, 2.185, -5.408], [2.185, 6.555, -5.408], [6.555, 0.0, -3.863], [6.555, 4.37, -3.863], [6.555, 8.74, -3.863], [2.185, 0.0, -3.863], [2.185, 4.37, -3.863], [2.185, 8.74, -3.863], [0.0, 8.74, -2.318], [0.0, 13.11, -2.318], [0.0, 4.37, -2.318], [4.37, 8.74, -2.318], [4.37, 13.11, -2.318], [4.37, 4.37, -2.318], [0.0, 10.925, -0.772], [0.0, 2.185, -0.772], [0.0, 6.555, -0.772], [4.37, 10.925, -0.772], [4.37, 2.185, -0.772], [4.37, 6.555, -0.772], [2.185, 6.555, 0.772], [2.185, 10.925, 0.772], [2.185, 2.185, 0.772], [6.555, 6.555, 0.772], [6.555, 10.925, 0.772], [6.555, 2.185, 0.772], [2.185, 8.74, 2.318], [2.185, 0.0, 2.318], [2.185, 4.37, 2.318], [6.555, 8.74, 2.318], [6.555, 0.0, 2.318], [6.555, 4.37, 2.318], [4.37, 4.37, 3.863], [4.37, 8.74, 3.863], [4.37, 13.11, 3.863], [0.0, 4.37, 3.863], [0.0, 8.74, 3.863], [0.0, 13.11, 3.863], [4.37, 6.555, 5.408], [4.37, 10.925, 5.408], [4.37, 2.185, 5.408], [0.0, 6.555, 5.408], [0.0, 10.925, 5.408], [0.0, 2.185, 5.408], [6.548, 2.18, 6.969], [6.558, 6.548, 6.971], [6.558, 10.934, 6.969], [2.185, 2.176, 6.923], [2.186, 6.534, 6.945], [2.187, 10.95, 6.942], [2.211, 8.747, 8.434], [2.178, 0.03, 8.487], [2.18, 4.327, 8.468], [6.598, 8.744, 8.517], [6.542, 13.114, 8.542], [6.539, 4.357, 8.531], [4.377, 8.736, 10.005], [0.076, 8.747, 10.036], [0.016, 4.325, 10.04], [0.013, 0.024, 10.066], [4.331, 0.024, 10.083], [4.327, 4.338, 10.066], [0.157, 6.526, 11.518], [3.993, 10.905, 11.551], [0.155, 10.944, 11.569], [3.963, 6.564, 11.517], [4.542, 2.185, 11.685], [0.194, 2.181, 11.667], [6.453, 6.594, 12.255], [6.466, 10.845, 12.346], [6.851, 2.195, 13.334], [2.52, 2.172, 13.417], [2.749, 10.073, 13.942], [2.763, 7.434, 13.961], [0.574, 6.13, 14.168], [0.568, 11.367, 14.248], [4.892, 6.042, 14.247], [4.913, 11.44, 14.329], [0.552, 0.896, 14.503], [4.896, 0.937, 14.538], [0.517, 3.452, 14.412], [4.862, 3.454, 14.538], [7.067, 4.714, 14.484], [2.667, 4.765, 14.669], [7.092, 12.784, 14.482], [2.697, 12.715, 14.612], [4.949, 8.74, 14.443], [0.665, 8.755, 14.566], [7.088, 7.426, 14.715], [7.084, 10.067, 14.827], [8.73, 2.186, 16.681], [4.369, 2.189, 16.766], [4.296, 10.092, 16.565], [2.163, 6.104, 17.272], [4.299, 7.349, 16.56], [8.755, 12.686, 16.778], [8.745, 4.792, 16.62], [4.373, 12.704, 16.79], [4.367, 4.801, 16.872], [8.788, 10.061, 16.805], [2.198, 11.358, 17.474], [8.757, 7.436, 16.716], [6.552, 6.116, 17.215], [6.569, 11.341, 17.396], [6.569, 3.497, 17.408], [6.583, 0.893, 17.484], [6.483, 8.723, 17.203], [2.202, 0.907, 17.493], [2.195, 3.483, 17.407], [2.216, 8.726, 17.274], [2.303, 2.192, 20.028], [6.642, 2.194, 20.006], [4.474, 3.578, 19.37], [2.27, 4.836, 19.778], [0.094, 3.478, 19.157], [6.687, 4.856, 19.76], [4.488, 6.158, 20.356], [2.297, 7.409, 19.664], [0.106, 6.2, 19.064], [6.676, 7.427, 19.583], [4.462, 8.609, 19.084], [2.316, 10.0, 19.827], [0.108, 8.681, 20.334], [6.633, 9.998, 19.749], [4.459, 11.338, 19.135], [2.277, 12.64, 19.959], [0.094, 11.229, 19.265], [6.668, 12.63, 19.952], [4.466, 0.909, 19.302], [0.094, 0.845, 19.294], [2.244, 3.528, 22.321], [6.702, 3.532, 22.324], [4.471, 4.736, 22.936], [2.361, 6.119, 22.11], [8.842, 4.924, 21.562], [6.58, 6.118, 22.1], [4.475, 7.552, 22.817], [2.209, 8.721, 22.098], [8.832, 7.322, 22.819], [6.729, 8.716, 22.031], [4.476, 9.948, 21.568], [2.333, 11.313, 22.346], [8.83, 10.104, 22.927], [6.607, 11.31, 22.347], [4.481, 12.694, 21.698], [2.281, 0.872, 22.468], [8.842, 12.537, 21.746], [6.667, 0.87, 22.475], [4.474, 2.27, 21.837], [8.839, 2.174, 21.648], [2.213, 2.126, 24.927], [6.725, 2.126, 24.918], [4.468, 3.367, 25.427], [2.328, 4.738, 24.646], [0.1, 3.507, 24.08], [6.613, 4.739, 24.658], [4.474, 6.129, 25.284], [2.273, 7.434, 24.51], [0.097, 5.973, 25.213], [6.664, 7.44, 24.5], [4.476, 8.848, 25.204], [2.236, 10.105, 24.689], [0.098, 8.728, 25.318], [6.705, 10.113, 24.699], [4.471, 11.339, 24.114], [2.354, 12.675, 24.84], [0.099, 11.548, 25.509], [6.579, 12.674, 24.862], [4.47, 0.915, 24.321], [0.097, 0.761, 24.145]]}}, {"contact_face": "(0001)", "contact_strains_percent": [5.2, 1.2], "area_angstrom2": 95.5, "formula": "Al35Sb40Zn86", "electron_barrier_eV": 1.14, "hole_barrier_eV": 0.43, "interface_energy_J_per_m2": 0.65, "rough_electron_barriers_at_the_semiconductors_upper_and_lower_faces_from_the_field_in_its_middle_eV": [1.28, 1.0], "k_mesh": [4, 4, 1], "largest_force_eV_per_angstrom": 0.06, "relaxation_settled": true, "thickest_mixed_layer_angstrom": 0.0, "contact_atoms": 86, "contact_atoms_over_3.6_angstrom_from_the_semiconductors": 68, "structure_from_the_learned_potential": {"lattice_angstrom": [[4.37, 8.74, 0.0], [-8.74, 4.37, 0.0], [-4.637, -1.529, 37.47]], "species": ["Zn", "Zn", "Zn", "Zn", "Zn", "Zn", "Zn", "Zn", "Zn", "Zn", "Zn", "Zn", "Zn", "Zn", "Zn", "Zn", "Zn", "Zn", "Zn", "Zn", "Zn", "Zn", "Zn", "Zn", "Sb", "Sb", "Sb", "Sb", "Sb", "Al", "Al", "Al", "Al", "Al", "Sb", "Sb", "Sb", "Sb", "Sb", "Al", "Al", "Al", "Al", "Al", "Sb", "Sb", "Sb", "Sb", "Sb", "Al", "Al", "Al", "Al", "Al", "Sb", "Sb", "Sb", "Sb", "Sb", "Al", "Al", "Al", "Al", "Al", "Sb", "Sb", "Sb", "Sb", "Sb", "Al", "Al", "Al", "Al", "Al", "Sb", "Sb", "Sb", "Sb", "Sb", "Al", "Al", "Al", "Al", "Al", "Sb", "Sb", "Sb", "Sb", "Sb", "Al", "Al", "Al", "Al", "Al", "Sb", "Sb", "Sb", "Sb", "Sb", "Zn", "Zn", "Zn", "Zn", "Zn", "Zn", "Zn", "Zn", "Zn", "Zn", "Zn", "Zn", "Zn", "Zn", "Zn", "Zn", "Zn", "Zn", "Zn", "Zn", "Zn", "Zn", "Zn", "Zn", "Zn", "Zn", "Zn", "Zn", "Zn", "Zn", "Zn", "Zn", "Zn", "Zn", "Zn", "Zn", "Zn", "Zn", "Zn", "Zn", "Zn", "Zn", "Zn", "Zn", "Zn", "Zn", "Zn", "Zn", "Zn", "Zn", "Zn", "Zn", "Zn", "Zn", "Zn", "Zn", "Zn", "Zn", "Zn", "Zn", "Zn", "Zn"], "cartesian_positions_angstrom": [[-3.143, 5.952, -13.898], [-2.168, 11.189, -13.886], [-1.787, 1.599, -13.891], [-5.922, 5.052, -13.842], [-4.176, 12.904, -13.862], [1.488, 5.068, -13.821], [1.963, 7.748, -13.839], [-1.148, 4.188, -13.822], [0.86, 2.496, -13.774], [-0.038, 9.454, -13.697], [-3.854, 3.355, -13.687], [-4.727, 10.223, -13.68], [-2.657, 8.556, -13.635], [-5.247, 7.65, -13.654], [-0.551, 6.924, -13.671], [-4.345, 5.183, -11.76], [-0.328, 1.426, -11.724], [-2.186, 6.657, -11.604], [0.133, 5.473, -11.634], [-6.604, 6.513, -11.587], [-0.956, 10.895, -11.583], [2.666, 6.458, -11.581], [-2.814, 2.189, -11.552], [-3.499, 10.911, -11.551], [2.207, 8.665, -10.148], [-2.203, 8.803, -10.126], [-6.55, 4.264, -10.096], [-2.162, 4.34, -10.068], [-6.572, 8.652, -10.059], [-0.008, 8.755, -8.561], [-4.354, 8.767, -8.515], [4.328, 8.733, -8.495], [-4.363, 4.368, -8.461], [0.025, 4.369, -8.448], [-4.359, 2.165, -6.966], [-4.376, 6.578, -6.969], [-4.368, 10.927, -6.957], [-0.002, 2.171, -6.953], [-0.0, 6.585, -6.974], [2.185, 6.555, -5.408], [-2.185, 2.185, -5.408], [-2.185, 6.555, -5.408], [-2.185, 10.925, -5.408], [-6.555, 6.555, -5.408], [2.185, 8.74, -3.863], [-2.185, 4.37, -3.863], [-2.185, 8.74, -3.863], [-6.555, 4.37, -3.863], [2.185, 4.37, -3.863], [-4.37, 8.74, -2.318], [0.0, 0.0, -2.318], [0.0, 4.37, -2.318], [0.0, 8.74, -2.318], [-4.37, 4.37, -2.318], [-4.37, 10.925, -0.772], [0.0, 2.185, -0.772], [0.0, 6.555, -0.772], [-4.37, 2.185, -0.772], [-4.37, 6.555, -0.772], [-2.185, 6.555, 0.772], [-2.185, 10.925, 0.772], [-6.555, 6.555, 0.772], [2.185, 6.555, 0.772], [-2.185, 2.185, 0.772], [-2.185, 8.74, 2.318], [-6.555, 4.37, 2.318], [2.185, 4.37, 2.318], [2.185, 8.74, 2.318], [-2.185, 4.37, 2.318], [0.0, 4.37, 3.863], [0.0, 8.74, 3.863], [-4.37, 4.37, 3.863], [-4.37, 8.74, 3.863], [-4.37, 13.11, 3.863], [0.0, 6.555, 5.408], [-4.37, 2.185, 5.408], [-4.37, 6.555, 5.408], [-4.37, 10.925, 5.408], [0.0, 2.185, 5.408], [-6.559, 6.468, 6.931], [2.184, 6.548, 6.943], [-2.184, 2.275, 6.93], [-2.192, 6.58, 6.981], [-2.18, 10.892, 6.987], [2.131, 8.807, 8.395], [-6.506, 8.666, 8.414], [-6.563, 4.33, 8.556], [-2.164, 4.413, 8.562], [-2.187, 8.73, 8.6], [4.256, 8.714, 9.978], [0.114, 4.397, 10.01], [-4.364, 4.374, 10.117], [0.061, 8.759, 10.092], [-4.43, 8.701, 10.103], [-0.025, 2.173, 11.474], [-5.066, 10.923, 11.525], [0.734, 6.563, 11.549], [-0.236, 10.934, 11.662], [-4.151, 6.535, 11.708], [-6.537, 6.298, 12.739], [-2.275, 2.269, 12.766], [-1.651, 11.349, 14.001], [-2.593, 6.213, 14.004], [-4.184, 10.537, 14.103], [-0.069, 7.065, 14.133], [-4.757, 8.004, 14.543], [0.524, 9.614, 14.612], [-2.133, 8.798, 14.611], [-7.891, 4.379, 14.648], [2.585, 7.961, 14.689], [1.993, 5.346, 14.69], [-0.659, 4.518, 14.712], [-5.35, 5.152, 14.7], [-3.189, 3.684, 14.802], [-1.125, 1.799, 14.907], [-7.344, 7.169, 14.95], [-4.095, 6.5, 16.638], [-1.033, 9.991, 16.796], [3.136, 6.477, 16.915], [-3.031, 11.703, 16.907], [-1.547, 7.364, 16.885], [0.468, 5.654, 16.921], [-4.804, 3.85, 16.92], [-3.586, 9.121, 16.952], [1.019, 8.22, 16.958], [-2.809, 2.1, 17.004], [-0.145, 3.01, 17.051], [3.652, 9.063, 17.038], [-6.812, 5.578, 17.041], [-2.131, 4.771, 17.042], [-6.17, 8.252, 17.045], [-7.264, 7.061, 19.225], [-7.88, 4.425, 19.228], [-4.082, 10.55, 19.224], [-4.642, 7.942, 19.173], [-0.586, 4.434, 19.235], [-1.189, 1.787, 19.244], [2.61, 7.912, 19.246], [2.021, 5.318, 19.204], [-2.649, 6.217, 19.112], [-3.212, 3.568, 19.214], [0.544, 9.671, 19.19], [-0.024, 7.054, 19.186], [-5.214, 5.316, 19.152], [-1.456, 11.424, 19.128], [-2.045, 8.82, 19.218], [-6.233, 8.209, 21.449], [-6.774, 5.629, 21.395], [-2.977, 11.714, 21.405], [-3.645, 9.118, 21.465], [0.428, 5.576, 21.418], [-0.112, 2.963, 21.456], [-0.666, 0.374, 21.489], [3.09, 6.469, 21.437], [-1.615, 7.35, 21.38], [-2.151, 4.744, 21.402], [-2.723, 2.121, 21.425], [1.05, 8.239, 21.41], [-4.204, 6.493, 21.348], [-4.753, 3.908, 21.426], [-0.952, 9.99, 21.406]]}, "structure_relaxed_in_r2scan": {"lattice_angstrom": [[4.37, 8.74, 0.0], [-8.74, 4.37, 0.0], [-4.689, -1.47, 37.508]], "species": ["Zn", "Zn", "Zn", "Zn", "Zn", "Zn", "Zn", "Zn", "Zn", "Zn", "Zn", "Zn", "Zn", "Zn", "Zn", "Zn", "Zn", "Zn", "Zn", "Zn", "Zn", "Zn", "Zn", "Zn", "Sb", "Sb", "Sb", "Sb", "Sb", "Al", "Al", "Al", "Al", "Al", "Sb", "Sb", "Sb", "Sb", "Sb", "Al", "Al", "Al", "Al", "Al", "Sb", "Sb", "Sb", "Sb", "Sb", "Al", "Al", "Al", "Al", "Al", "Sb", "Sb", "Sb", "Sb", "Sb", "Al", "Al", "Al", "Al", "Al", "Sb", "Sb", "Sb", "Sb", "Sb", "Al", "Al", "Al", "Al", "Al", "Sb", "Sb", "Sb", "Sb", "Sb", "Al", "Al", "Al", "Al", "Al", "Sb", "Sb", "Sb", "Sb", "Sb", "Al", "Al", "Al", "Al", "Al", "Sb", "Sb", "Sb", "Sb", "Sb", "Zn", "Zn", "Zn", "Zn", "Zn", "Zn", "Zn", "Zn", "Zn", "Zn", "Zn", "Zn", "Zn", "Zn", "Zn", "Zn", "Zn", "Zn", "Zn", "Zn", "Zn", "Zn", "Zn", "Zn", "Zn", "Zn", "Zn", "Zn", "Zn", "Zn", "Zn", "Zn", "Zn", "Zn", "Zn", "Zn", "Zn", "Zn", "Zn", "Zn", "Zn", "Zn", "Zn", "Zn", "Zn", "Zn", "Zn", "Zn", "Zn", "Zn", "Zn", "Zn", "Zn", "Zn", "Zn", "Zn", "Zn", "Zn", "Zn", "Zn", "Zn", "Zn"], "cartesian_positions_angstrom": [[-3.123, 5.901, -13.901], [-2.15, 11.172, -13.852], [-1.803, 1.553, -13.805], [-5.937, 5.01, -13.835], [-4.167, 12.916, -13.871], [1.477, 5.052, -13.811], [1.989, 7.725, -13.822], [-1.127, 4.169, -13.873], [0.861, 2.445, -13.819], [-0.045, 9.442, -13.746], [-3.877, 3.35, -13.652], [-4.684, 10.207, -13.682], [-2.673, 8.513, -13.8], [-5.261, 7.63, -13.684], [-0.573, 6.872, -13.691], [-4.4, 5.467, -11.801], [-0.479, 2.163, -11.633], [-2.11, 6.579, -11.57], [0.297, 5.92, -11.484], [-6.745, 6.487, -11.545], [-0.982, 10.85, -11.534], [2.814, 6.502, -11.531], [-2.944, 2.106, -11.521], [-3.459, 10.87, -11.517], [2.156, 8.674, -10.138], [-2.231, 8.752, -10.109], [-6.512, 4.242, -10.085], [-2.131, 4.268, -10.063], [-6.567, 8.667, -10.063], [-0.028, 8.72, -8.54], [-4.36, 8.775, -8.495], [4.335, 8.737, -8.542], [-4.339, 4.335, -8.47], [0.03, 4.357, -8.449], [-4.364, 2.145, -6.955], [-4.373, 6.56, -6.97], [-4.372, 10.945, -6.956], [0.005, 2.155, -6.955], [-0.006, 6.562, -6.95], [2.185, 6.555, -5.408], [-2.185, 2.185, -5.408], [-2.185, 6.555, -5.408], [-2.185, 10.925, -5.408], [-6.555, 6.555, -5.408], [2.185, 8.74, -3.863], [-2.185, 4.37, -3.863], [-2.185, 8.74, -3.863], [-6.555, 4.37, -3.863], [2.185, 4.37, -3.863], [-4.37, 8.74, -2.318], [0.0, 0.0, -2.318], [0.0, 4.37, -2.318], [0.0, 8.74, -2.318], [-4.37, 4.37, -2.318], [-4.37, 10.925, -0.772], [0.0, 2.185, -0.772], [0.0, 6.555, -0.772], [-4.37, 2.185, -0.772], [-4.37, 6.555, -0.772], [-2.185, 6.555, 0.772], [-2.185, 10.925, 0.772], [-6.555, 6.555, 0.772], [2.185, 6.555, 0.772], [-2.185, 2.185, 0.772], [-2.185, 8.74, 2.318], [-6.555, 4.37, 2.318], [2.185, 4.37, 2.318], [2.185, 8.74, 2.318], [-2.185, 4.37, 2.318], [0.0, 4.37, 3.863], [0.0, 8.74, 3.863], [-4.37, 4.37, 3.863], [-4.37, 8.74, 3.863], [-4.37, 13.11, 3.863], [0.0, 6.555, 5.408], [-4.37, 2.185, 5.408], [-4.37, 6.555, 5.408], [-4.37, 10.925, 5.408], [0.0, 2.185, 5.408], [-6.562, 6.481, 6.924], [2.186, 6.542, 6.943], [-2.175, 2.251, 6.924], [-2.19, 6.566, 6.966], [-2.176, 10.897, 6.973], [2.156, 8.796, 8.387], [-6.511, 8.664, 8.41], [-6.544, 4.335, 8.519], [-2.139, 4.398, 8.524], [-2.174, 8.723, 8.553], [4.294, 8.711, 9.953], [0.113, 4.386, 10.01], [-4.334, 4.363, 10.063], [0.069, 8.757, 10.048], [-4.406, 8.679, 10.057], [-0.008, 2.156, 11.482], [-5.029, 10.905, 11.468], [0.763, 6.57, 11.517], [-0.252, 10.935, 11.6], [-4.109, 6.51, 11.652], [-6.471, 6.355, 12.719], [-2.298, 2.191, 12.737], [-1.562, 11.373, 14.004], [-2.642, 6.265, 14.029], [-4.194, 10.565, 14.055], [-0.016, 7.063, 14.111], [-4.731, 7.994, 14.666], [0.539, 9.644, 14.678], [-2.112, 8.837, 14.649], [-7.873, 4.354, 14.736], [2.601, 7.974, 14.748], [2.004, 5.344, 14.765], [-0.675, 4.534, 14.773], [-5.323, 5.201, 14.751], [-3.229, 3.664, 14.794], [-1.11, 1.827, 14.898], [-7.368, 7.156, 14.929], [-4.146, 6.49, 16.786], [-1.027, 9.992, 16.877], [3.124, 6.479, 16.97], [-3.04, 11.705, 17.001], [-1.566, 7.361, 16.926], [0.441, 5.646, 16.957], [-4.799, 3.851, 16.994], [-3.596, 9.118, 16.999], [1.021, 8.221, 16.99], [-2.798, 2.104, 17.008], [-0.137, 3.005, 17.076], [3.655, 9.078, 17.058], [-6.809, 5.572, 17.052], [-2.143, 4.757, 17.028], [-6.197, 8.25, 17.063], [-7.28, 7.074, 19.228], [-7.902, 4.45, 19.267], [-4.114, 10.559, 19.26], [-4.665, 7.952, 19.217], [-0.61, 4.452, 19.253], [-1.23, 1.803, 19.246], [2.576, 7.932, 19.263], [2.0, 5.325, 19.219], [-2.668, 6.217, 19.13], [-3.222, 3.578, 19.243], [0.522, 9.695, 19.224], [-0.046, 7.075, 19.207], [-5.252, 5.317, 19.222], [-1.495, 11.424, 19.187], [-2.075, 8.814, 19.248], [-6.268, 8.227, 21.474], [-6.799, 5.634, 21.43], [-3.034, 11.717, 21.46], [-3.672, 9.125, 21.515], [0.41, 5.585, 21.457], [-0.138, 2.986, 21.445], [-0.71, 0.395, 21.517], [3.053, 6.473, 21.466], [-1.642, 7.354, 21.42], [-2.163, 4.754, 21.45], [-2.738, 2.142, 21.476], [1.018, 8.246, 21.438], [-4.211, 6.498, 21.424], [-4.78, 3.911, 21.456], [-1.016, 9.972, 21.444]]}}], "notes_on_the_results": {"notes": ["in cells 1 and 2 the two interfaces together are rich in the semiconductor's anions, as the search could choose among a face's endings and add atoms; a real contact with fewer to draw on could have another barrier", "the search could add or remove atoms at the chemical potentials given, as if from a reservoir, and the interface energy includes what that gained; had the two crystals been their only source, with pure elements left over, the same cells would give 0.69 J/m², or less if those elements reacted in turn", "in cell 1 the thin contact has sheared, changed its structure or lost its order, as most atoms in its middle have left its crystal's sites, and the interface energy includes what that gained", "the learned potential has this contact's own cell up to 12% from r²SCAN's, so its choice of cells is less sure"]}, "run_times": ["structure search with the learned potential PET-MAD, 2 runs (161 to 244 atoms): 898 to 1,336 s each on 16 vCPUs (AMD EPYC, Intel Xeon).", "r²SCAN relaxation in our DFT code (244 atoms): 670 s on 60 vCPUs (Intel Xeon).", "r²SCAN single point in our DFT code (244 atoms): 537 s on 60 vCPUs (AMD EPYC).", "r²SCAN relaxation in our DFT code (161 atoms): 328 s on 16 vCPUs (AMD EPYC).", "r²SCAN single point in our DFT code (161 atoms): 321 s on 60 vCPUs (Intel Xeon).", "r²SCAN relaxation of the bulk contact, strained and unstrained, in our DFT code, 2 runs (2 atoms): 927 to 951 s each on 4 vCPUs (Intel Xeon)."]}